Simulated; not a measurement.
{"series": "Ca at charge +2 in amorphous films", "what_changes": "the film", "about": "These values are gathered from the members' own records, and the series may have further members that aren't given here. A pair of members is compared in the methods that have both. The methods disagree on it if two put it in opposite orders, each by more than any stated margin, and it's otherwise too close to tell if one is within that margin. Signs are counted likewise. A percentage is null where the mean size is within the margin. Agreement between methods doesn't show that they're right.", "quantities": [{"quantity": "the barrier to moving 10 Å from the lowest site, in eV", "methods_and_checks": ["Plane-wave PAW DFT, at Γ, as means over one to four periodic amorphous cells. The cells were quenched by a learned potential, or built by bond switching with an assumed chemistry and annealed by one, and then relaxed by DFT. r²SCAN found the structures. The other methods are single points at its lowest sites and its one or two highest tops, and may themselves prefer others. DD-PBE0 is PBE0 with 1/ε∞ of exact exchange. The guest is one added atom, and a charge is the whole cell's. The barriers missed their check, as singly charged ions' barriers in SiO₂ and As₂Se₃ were about a quarter too low, and most other films and charges are unchecked. Cells scatter by about 20%, and barriers over 2.8 eV are usually too high, as lower chains are missed."], "members": [{"member": "amorphous AlN", "note": "Some have doubts on their state or path.", "r²SCAN": 3.53, "r²SCAN+rVV10": 3.56, "PBEsol": 3.4, "HSE06": 3.43, "DD-PBE0": 3.43}, {"member": "amorphous Al₂O₃", "note": "Some have doubts on their state or path.", "r²SCAN": 4.27, "r²SCAN+rVV10": 4.32, "PBEsol": 4.17, "HSE06": 4.13, "DD-PBE0": 4.08}, {"member": "amorphous Al₂SiO₅", "note": "Some have doubts on their state or path.", "r²SCAN": 2.92, "r²SCAN+rVV10": 2.91, "HSE06": 2.9, "DD-PBE0": 3.0}, {"member": "amorphous Al₃O₃N", "note": "Some have doubts on their state or path.", "r²SCAN": 3.03, "r²SCAN+rVV10": 3.04, "DD-PBE0": 3.02}, {"member": "amorphous CaMgSi₂O₆", "note": "Some have doubts on their state or path.", "r²SCAN": 3.59, "r²SCAN+rVV10": 3.61, "PBEsol": 3.31, "DD-PBE0": 3.55}, {"member": "amorphous Ga₂O₃", "note": "Some have doubts on their state or path.", "r²SCAN": 3.36, "r²SCAN+rVV10": 3.39, "PBEsol": 3.13, "HSE06": 3.37, "DD-PBE0": 3.36}, {"member": "amorphous GeO₂", "r²SCAN": 1.05, "r²SCAN+rVV10": 1.04, "PBEsol": 1.04, "DD-PBE0": 1.15}, {"member": "amorphous HfAl₂O₅", "r²SCAN": 3.37, "r²SCAN+rVV10": 3.35, "HSE06": 3.32}, {"member": "amorphous HfO₂", "note": "Some have doubts on their state or path.", "r²SCAN": 4.05, "r²SCAN+rVV10": 4.06, "HSE06": 4.05, "DD-PBE0": 4.06}, {"member": "amorphous HfSiO₄", "note": "Some have doubts on their state or path.", "PBEsol": 2.11, "HSE06": 2.31, "DD-PBE0": 2.31}, {"member": "amorphous Hf₂Si₂O₅N₂", "r²SCAN": 3.0, "r²SCAN+rVV10": 3.0, "PBEsol": 2.71, "HSE06": 2.97}, {"member": "amorphous InGaZnO₄", "note": "Some have doubts on their state or path.", "r²SCAN+rVV10": 2.78, "PBEsol": 2.62, "HSE06": 2.91, "DD-PBE0": 2.92}, {"member": "amorphous In₂O₃", "r²SCAN": 2.76, "r²SCAN+rVV10": 2.75, "PBEsol": 2.53}, {"member": "amorphous LaAlO₃", "note": "Some have doubts on their state or path.", "r²SCAN": 3.53, "r²SCAN+rVV10": 3.56, "PBEsol": 3.08}, {"member": "amorphous La₂Hf₂O₇", "note": "Some have doubts on their state or path.", "r²SCAN": 2.87, "r²SCAN+rVV10": 2.87, "PBEsol": 2.68}, {"member": "amorphous La₂O₃", "note": "Cell 2 partly crystallised and is left out, though other metals' means in this film may include it.", "r²SCAN": 3.28, "r²SCAN+rVV10": 3.29, "PBEsol": 2.95}, {"member": "amorphous La₂Si₂O₇", "r²SCAN+rVV10": 2.33, "HSE06": 2.18, "DD-PBE0": 2.19}, {"member": "amorphous MgAl₂O₄", "HSE06": 3.59, "DD-PBE0": 3.58}, {"member": "amorphous MgSiO₃", "note": "Some have doubts on their state or path.", "r²SCAN": 3.46, "PBEsol": 3.2}, {"member": "amorphous Na₂Si₂O₅", "r²SCAN": 2.34, "r²SCAN+rVV10": 2.34, "PBEsol": 2.26, "DD-PBE0": 2.38}, {"member": "amorphous Nb₂O₅", "r²SCAN": 2.21, "r²SCAN+rVV10": 2.21, "HSE06": 2.11, "DD-PBE0": 2.13}, {"member": "amorphous Sc₂O₃", "note": "Some have doubts on their state or path.", "r²SCAN": 4.43, "r²SCAN+rVV10": 4.43, "PBEsol": 4.02, "HSE06": 4.48, "DD-PBE0": 4.47}, {"member": "amorphous SiO₂", "r²SCAN": 1.02, "r²SCAN+rVV10": 1.06, "PBEsol": 0.98, "DD-PBE0": 1.02}, {"member": "amorphous SiO₂ of low density", "r²SCAN": 1.2, "r²SCAN+rVV10": 1.24, "HSE06": 1.15, "DD-PBE0": 1.28}, {"member": "amorphous SiO₂ of ordinary density, built by bond switching", "r²SCAN": 1.04, "PBEsol": 1.02, "HSE06": 0.99, "DD-PBE0": 1.1}, {"member": "amorphous SnO₂", "r²SCAN+rVV10": 3.61, "PBEsol": 3.39, "DD-PBE0": 3.37}, {"member": "amorphous SrTiO₃", "note": "Some have doubts on their state or path.", "r²SCAN": 2.24, "r²SCAN+rVV10": 2.26, "PBEsol": 1.92, "HSE06": 2.16, "DD-PBE0": 2.17}, {"member": "amorphous Ta₂O₅", "r²SCAN": 2.52, "PBEsol": 2.3, "HSE06": 2.52, "DD-PBE0": 2.52}, {"member": "amorphous Ta₃N₅", "note": "Some have doubts on their state or path.", "r²SCAN": 5.11, "r²SCAN+rVV10": 5.15, "PBEsol": 4.48, "HSE06": 4.95, "DD-PBE0": 4.96}, {"member": "amorphous TeO₂", "PBEsol": 2.1, "DD-PBE0": 2.09}, {"member": "amorphous TiO₂", "note": "Some have doubts on their state or path.", "r²SCAN+rVV10": 3.47, "PBEsol": 3.14, "DD-PBE0": 3.38}, {"member": "amorphous TiSi₂O₆", "r²SCAN": 1.36, "r²SCAN+rVV10": 1.38, "PBEsol": 1.32, "DD-PBE0": 1.38}, {"member": "amorphous WO₃", "note": "Some have doubts on their state or path.", "r²SCAN": 1.63, "r²SCAN+rVV10": 1.59, "PBEsol": 1.59, "HSE06": 1.62, "DD-PBE0": 1.62}, {"member": "amorphous Y₂O₃", "note": "Some have doubts on their state or path. Cell 1 partly crystallised and is left out, though other metals' means in this film may include it.", "PBEsol": 3.52, "DD-PBE0": 3.8}, {"member": "amorphous Y₂Si₂O₇", "note": "Some have doubts on their state or path.", "PBEsol": 3.51, "DD-PBE0": 3.83}, {"member": "amorphous ZnSnO₃", "note": "Some have doubts on their state or path.", "HSE06": 3.03, "DD-PBE0": 3.03}, {"member": "amorphous Zn₂SiO₄", "note": "Some have doubts on their state or path.", "r²SCAN": 3.02, "r²SCAN+rVV10": 3.02, "PBEsol": 2.76}, {"member": "amorphous ZrO₂", "note": "Some have doubts on their state or path.", "r²SCAN": 4.14, "r²SCAN+rVV10": 4.17, "HSE06": 4.05, "DD-PBE0": 4.05}, {"member": "amorphous ZrSiO₄", "PBEsol": 2.08, "HSE06": 2.3, "DD-PBE0": 2.31}, {"member": "amorphous Zr₂Al₂O₇", "note": "Some have doubts on their state or path.", "r²SCAN": 4.27, "r²SCAN+rVV10": 4.29, "PBEsol": 4.08, "HSE06": 4.28, "DD-PBE0": 4.29}, {"member": "amorphous silicon oxycarbide with 9% C and no H", "r²SCAN": 1.56, "r²SCAN+rVV10": 1.59, "PBEsol": 1.48, "HSE06": 1.49, "DD-PBE0": 1.54}, {"member": "borophosphosilicate glass with three B and two P to 14 Si", "r²SCAN+rVV10": 2.21, "HSE06": 2.27}, {"member": "borosilicate glass with four B to 15 Si", "r²SCAN": 1.2, "r²SCAN+rVV10": 1.21, "PBEsol": 1.14, "HSE06": 1.15}, {"member": "densified amorphous SiO₂", "r²SCAN": 1.72, "r²SCAN+rVV10": 1.74, "PBEsol": 1.63, "HSE06": 1.68}, {"member": "fluorosilicate glass (SiOF) with 7% F", "PBEsol": 0.89, "HSE06": 0.93, "DD-PBE0": 0.98}, {"member": "hydrogenated amorphous silicon, with 10% H", "note": "Some have doubts on their state or path.", "r²SCAN": 2.31, "r²SCAN+rVV10": 2.32, "PBEsol": 1.88, "DD-PBE0": 2.11}, {"member": "organosilicate glass (SiCOH) with CH₂ as a quarter of its bridges", "r²SCAN": 1.54, "r²SCAN+rVV10": 1.55, "PBEsol": 1.49, "HSE06": 1.52, "DD-PBE0": 1.53}, {"member": "organosilicate glass (SiCOH) with one methyl group to each Si", "note": "Some have doubts on their state or path.", "r²SCAN": 1.79, "r²SCAN+rVV10": 1.81, "PBEsol": 1.75, "HSE06": 1.79, "DD-PBE0": 1.85}, {"member": "organosilicate glass (SiCOH) with one methyl group to three Si", "r²SCAN+rVV10": 1.26, "PBEsol": 1.23}]}]}